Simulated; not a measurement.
{"formula": "Mg3HgS4", "space_group": "P-43m", "property": "band gap under pressure", "method": {"name": "r²SCAN, from cells of slightly less and more volume with the shape and atoms relaxed, at 0 K", "program": "dft", "known_error": "In our tests of r²SCAN on nine mostly stiff crystals without moments, the gap's dE/d ln V was on average 1.0 eV from the measured one and its dE/dP 7 meV per GPa, though a soft crystal's error per GPa can be many times that."}, "notes": ["The slopes leave out spin–orbit coupling, which can change them.", "The remaining notes are on the crystal's structure and ground state.", "The gap in r²SCAN is typically 20 to 30% too narrow, by our tests."], "values": {"gap_slope_with_pressure_meV_per_GPa": 53.5, "gap_slope_with_log_volume_eV": -3.17, "least_direct_gap_slope_with_log_volume_eV": -3.17, "hydrostatic_bulk_modulus_GPa": 59.3}, "structure": {"cell": {"a": 5.724}, "sites": [["Mg", "3c", 0, 0.5, 0.5], ["Hg", "1a", 0, 0, 0], ["S", "4e", 0.2587, 0.2587, 0.2587]], "relaxed_in": "r²SCAN", "starting_structure": "a calculated one, made by putting other elements into a structure from the Materials Project or the Crystallography Open Database and relaxing it with the learned potential PET-OMat"}, "ground_state": {"method": "r²SCAN", "program": "dft", "energy_above_hull_meV_per_atom": 34, "band_gap_eV": 2.4, "band_gap_with_spin_orbit_eV": 2.38, "magnetic_order": "none"}, "notes_on_the_results": {"notes": ["With 2% less and more volume (steps of 0.02 in ln V), and the shape and atoms relaxed, the pressure changes by +1.24 and −1.14 GPa, which is a bulk modulus of 59.3 GPa.", "The r²SCAN gap changes by +63 meV when squeezed and by −64 meV when stretched, so dE/d ln V is −3.17 eV and dE/dP is 53.5 meV per GPa.", "The gap stays direct, so the least direct gap has nearly the same slope."]}, "run_times": {"this_property": ["r²SCAN relaxation in a fixed cell, 3 runs (8 atoms, 256 k-points): from 8 s (1 step) to 15 s (2 steps) on 4 vCPUs (AMD EPYC), summing to 33 s.", "r²SCAN single point with band energies, 3 runs (8 atoms, 54 k-points, bands at 26 k-points): 9 to 10 s each on 4 vCPUs (AMD EPYC), summing to 29 s.", "Together these used 4.1 vCPU-minutes."]}}